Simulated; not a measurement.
{"material": "amorphous SiO₂/largely crystalline HfO₂ with an oxide layer of 75% Ti and 25% Sr", "family": "dipole layers between amorphous silica and largely crystalline hafnia", "design": {"dopant": "Ti", "codopant": "Sr", "share": 25}, "added_cations_1e14_per_cm2": {"Sr": 1.81, "Ti": 5.44}, "method": "Learned potentials made this structure. NEP89 quenched the two films, and PET-MAD relaxed them, and then, with every mass set to 25 u, melted the middle of the stack at 5000 K, held it at 3200 K for 4.5 ps, cooled it to 1400 K in 9 ps and then to 100 K, and relaxed it. r²SCAN at 500 eV (PAW, Γ point, dipole correction) then relaxed it for up to 12 steps, towards 0.12 eV/Å. Atoms tagged 0 stayed where the potentials put them, and those tagged 2 moved as one body. The undoped stacks' and crystalline oxides' values were calculated beforehand in the DFT code, with the same PAW files. A threshold shift is the vacuum step of a blank, which is the same stack with a layer of HfO₂, less this stack's.", "check_against_measurements": "This method missed its check: for six elements, differences between mean shifts were 0.32 V off, where 0.25 was allowed and predicting no change gives 0.44. That supports a large change's direction, and not its size. The other quantities are unchecked. Measured with Sr alone, in other stacks: the most negative of five caps of unknown dose (Kirsch et al., Applied Physics Letters, 2008), whose shifts were 0.25 to 0.6 V in size (Sivasubramani et al., VLSI Symposium 2007). Measured with Ti alone, in other stacks: about +0.25 V for 1 nm of its oxide (Maeng et al., Applied Physics Letters 96, 082905, 2010).", "limits": "There is no silicon channel, gate metal or fixed charge, and the layer was put at the interface by hand. The potentials have no explicit long-range electrostatics. PET-MAD's energies favour large dipoles more than r²SCAN's do, so it probably exaggerates differences between layers. The slab's free faces can set its gap. The melt's height is fixed by an assumed volume for each oxide, which the added thickness mostly repeats.", "note": "This is one small glass. Its step scatters from glass to glass by 0.6 to 1.2 V, depending on the layer, so only the mean of many is a prediction. A state's shares are as the DFT code divides it among the atoms, and another division would give other shares.", "zero_of_the_shifts": "The blank only adds HfO₂ to HfO₂, which should shift nothing, yet its vacuum step lies 0.26 ± 0.05 V from that of the stack with no layer, for an unknown cause. So the zero of these shifts is unsure by about that much, and those from the blank were mostly more negative than the measured ones.", "threshold_shift_of_all_cells_V": {"mean": -0.443, "standard_error": 0.079, "cells": 128, "mean_from_the_stack_with_no_layer": -0.178}, "r2SCAN": {"vacuum_step_hafnia_less_silica_eV": -0.52, "slab_gap_eV": 2.881, "highest_filled_state_shares": {"O": 0.95, "Si": 0.0, "Hf": 0.05, "Ti": 0.0, "Sr": 0.0}, "lowest_empty_state_shares": {"O": 0.19, "Si": 0.02, "Hf": 0.0, "Ti": 0.79, "Sr": 0.0}, "threshold_shift_V": -0.845, "largest_force_left_eV_per_angstrom": 0.082, "dopants": {"Sr": {"effective_coordination_number": 6.55, "oxygen_bond_angstrom": 2.555, "share_of_its_oxygens_on_Si": 0.4, "share_of_its_oxygens_on_Hf": 0.73}, "Ti": {"effective_coordination_number": 4.45, "oxygen_bond_angstrom": 1.866, "share_of_its_oxygens_on_Si": 0.48, "share_of_its_oxygens_on_Hf": 0.39}}, "Si_O_Si_bridges": 40, "oxygens_on_one_Si": 15, "O_O_bonds": 0}, "structure_from_the_learned_potentials": {"cell_angstrom": [10.5, 10.5, 29.0], "elements": "O O O O O Si Si O Si Si Si Si O O O O O O Si O O O Si O Si Si O Si Si O O O O O O Si O O O O Si O O O O Si Si Si O O O Si Si Si O O O O O O O Si O O O Si O O Si Si O O Hf O O O Hf Hf O O O O Hf O O Hf O O Hf O Hf O O O Hf O O O O O Hf Hf O O O O O O O Hf O O O O O O O Hf Hf Hf Hf O O O O O Hf O O Hf Hf O O Hf Hf O O Hf Hf O Hf Hf O O O O Ti O Ti O Sr O Sr Ti O Ti Ti O O O O O O Ti O O", "tags": "0001110111010010110000111011001110100011000101001010110000100111100011111221121121211121112222111222211222222112111211222111222222121121121112211111111111111111111111", "positions_angstrom": [[0.65, 7.372, 8.638], [7.923, 1.244, 8.867], [8.606, 9.774, 5.854], [0.532, 1.387, 11.187], [2.975, 0.552, 10.867], [7.634, 7.101, 9.974], [7.054, 9.508, 6.296], [6.409, 8.141, 10.317], [8.12, 2.862, 9.271], [5.412, 8.355, 11.53], [3.577, 5.791, 7.229], [3.065, 5.944, 15.192], [9.646, 9.429, 8.161], [1.666, 3.479, 5.302], [9.048, 7.837, 10.155], [0.365, 2.667, 7.4], [0.306, 3.581, 12.575], [3.642, 6.23, 13.628], [6.63, 6.561, 7.032], [2.725, 1.775, 6.923], [2.504, 6.864, 6.63], [7.392, 6.573, 8.476], [5.128, 3.704, 16.098], [3.138, 3.712, 13.247], [4.249, 1.558, 10.647], [6.426, 0.661, 8.604], [5.421, 0.69, 9.883], [0.267, 2.992, 11.069], [10.016, 9.482, 6.593], [9.395, 3.806, 5.529], [9.39, 3.127, 10.218], [7.504, 5.88, 11.011], [3.05, 5.335, 11.173], [0.58, 0.2, 6.41], [3.888, 8.454, 11.446], [1.262, 1.297, 7.413], [8.175, 3.65, 7.842], [7.003, 2.709, 5.603], [1.6, 3.661, 18.21], [3.815, 3.015, 9.956], [0.353, 3.848, 6.253], [1.536, 0.612, 8.842], [5.041, 6.431, 7.32], [8.816, 8.891, 13.148], [3.737, 4.37, 6.483], [3.821, 5.019, 12.539], [5.783, 1.675, 5.912], [3.136, 2.977, 5.918], [6.046, 8.402, 12.968], [4.432, 2.27, 5.185], [4.059, 4.849, 15.815], [7.929, 3.869, 6.255], [2.81, 4.356, 9.901], [1.44, 0.318, 10.401], [6.676, 9.743, 7.869], [6.801, 7.912, 6.127], [5.627, 1.62, 7.546], [6.175, 0.134, 5.47], [6.719, 3.999, 19.719], [0.434, 5.36, 6.87], [0.163, 8.031, 6.177], [10.286, 8.529, 9.374], [0.708, 9.353, 10.456], [5.364, 4.804, 12.093], [1.728, 6.412, 18.096], [0.928, 6.899, 7.083], [2.892, 5.455, 8.66], [7.207, 5.324, 6.145], [6.856, 4.475, 11.517], [9.67, 9.615, 14.338], [8.914, 0.513, 14.702], [1.337, 3.724, 10.078], [10.377, 2.534, 18.536], [1.559, 0.102, 21.802], [10.303, 8.208, 23.812], [6.787, 6.497, 20.202], [6.777, 7.708, 18.542], [3.306, 1.519, 22.286], [3.33, 9.152, 19.786], [8.637, 3.603, 18.114], [6.807, 0.149, 23.757], [10.307, 3.934, 19.941], [10.304, 6.768, 22.289], [5.188, 9.068, 17.916], [1.762, 1.214, 18.029], [8.594, 5.146, 19.627], [5.054, 7.882, 21.999], [8.266, 6.432, 18.103], [5.022, 10.277, 19.75], [3.175, 7.347, 15.95], [5.055, 9.355, 23.387], [8.566, 5.354, 21.803], [3.305, 0.15, 23.759], [8.552, 7.88, 22.001], [3.297, 2.504, 18.595], [5.094, 6.526, 18.176], [8.652, 1.173, 18.299], [6.801, 8.208, 23.815], [5.055, 2.633, 21.995], [6.807, 5.398, 23.758], [5.055, 4.105, 23.386], [1.52, 5.216, 19.672], [8.98, 8.696, 15.564], [10.308, 5.399, 23.762], [3.305, 5.4, 23.76], [3.306, 8.21, 23.813], [8.566, 0.102, 21.803], [1.558, 5.352, 21.803], [10.307, 0.148, 23.76], [1.559, 10.236, 19.542], [6.846, 1.146, 16.653], [8.556, 2.631, 22.0], [3.312, 6.517, 20.113], [1.59, 5.307, 14.976], [2.677, 0.829, 13.886], [1.555, 7.88, 22.002], [8.109, 9.21, 17.916], [3.234, 7.697, 18.162], [3.304, 6.77, 22.288], [6.803, 6.769, 22.289], [1.556, 9.355, 23.388], [6.642, 4.052, 15.698], [3.442, 3.981, 19.902], [10.285, 0.18, 16.827], [5.06, 0.106, 21.802], [10.307, 2.958, 23.81], [8.556, 9.354, 23.388], [6.804, 2.959, 23.811], [1.558, 2.631, 21.998], [1.558, 4.104, 23.387], [8.597, 10.229, 19.727], [3.308, 2.958, 23.812], [10.443, 1.254, 20.106], [5.06, 5.201, 19.716], [6.804, 1.521, 22.287], [10.289, 6.396, 20.109], [6.403, 9.34, 15.467], [8.559, 4.104, 23.387], [1.584, 0.433, 15.965], [6.773, 1.25, 20.082], [6.957, 2.402, 18.407], [10.307, 1.517, 22.286], [5.056, 5.355, 21.801], [3.283, 1.235, 20.169], [7.666, 4.017, 12.841], [0.783, 9.603, 14.49], [3.85, 2.06, 13.684], [4.866, 1.081, 18.186], [7.433, 8.282, 14.285], [10.313, 9.234, 19.671], [10.261, 7.793, 17.584], [1.853, 9.163, 17.741], [3.159, 8.834, 13.785], [0.693, 3.79, 14.411], [6.896, 3.433, 10.247], [5.3, 10.402, 16.561], [8.466, 0.05, 16.505], [3.616, 10.298, 15.968], [6.768, 9.155, 20.025], [7.541, 6.487, 14.491], [1.153, 2.362, 15.428], [4.658, 2.335, 15.353], [5.063, 3.52, 17.735], [7.881, 4.704, 14.523], [4.827, 1.782, 12.152], [9.545, 4.282, 15.019]]}, "structure_after_r2SCAN": {"cell_angstrom": [10.5, 10.5, 29.0], "elements": "O O O O O Si Si O Si Si Si Si O O O O O O Si O O O Si O Si Si O Si Si O O O O O O Si O O O O Si O O O O Si Si Si O O O Si Si Si O O O O O O O Si O O O Si O O Si Si O O Hf O O O Hf Hf O O O O Hf O O Hf O O Hf O Hf O O O Hf O O O O O Hf Hf O O O O O O O Hf O O O O O O O Hf Hf Hf Hf O O O O O Hf O O Hf Hf O O Hf Hf O O Hf Hf O Hf Hf O O O O Ti O Ti O Sr O Sr Ti O Ti Ti O O O O O O Ti O O", "tags": "0001110111010010110000111011001110100011000101001010110000100111100011111221121121211121112222111222211222222112111211222111222222121121121112211111111111111111111111", "positions_angstrom": [[0.65, 7.372, 8.638], [7.923, 1.244, 8.867], [8.606, 9.774, 5.854], [0.535, 1.384, 11.181], [2.98, 0.556, 10.859], [7.655, 7.096, 9.966], [7.054, 9.508, 6.296], [6.463, 8.178, 10.262], [8.126, 2.856, 9.263], [5.476, 8.388, 11.476], [3.577, 5.791, 7.229], [3.185, 5.911, 15.127], [9.646, 9.429, 8.161], [1.666, 3.479, 5.302], [9.074, 7.811, 10.153], [0.365, 2.667, 7.4], [0.369, 3.609, 12.522], [3.694, 6.204, 13.548], [6.63, 6.561, 7.032], [2.725, 1.775, 6.923], [2.504, 6.864, 6.63], [7.392, 6.573, 8.476], [5.268, 3.676, 16.003], [3.136, 3.681, 13.22], [4.256, 1.549, 10.62], [6.426, 0.661, 8.604], [5.419, 0.665, 9.869], [0.284, 2.989, 11.039], [10.016, 9.482, 6.593], [9.395, 3.806, 5.529], [9.404, 3.122, 10.196], [7.486, 5.882, 11.004], [3.097, 5.291, 11.139], [0.58, 0.2, 6.41], [3.951, 8.464, 11.378], [1.262, 1.297, 7.413], [8.175, 3.65, 7.842], [7.003, 2.709, 5.603], [1.798, 3.556, 18.067], [3.831, 2.991, 9.907], [0.353, 3.848, 6.253], [1.536, 0.612, 8.842], [5.041, 6.431, 7.32], [8.983, 8.776, 13.014], [3.737, 4.37, 6.483], [3.857, 4.964, 12.503], [5.783, 1.675, 5.912], [3.136, 2.977, 5.918], [6.132, 8.446, 12.901], [4.432, 2.27, 5.185], [4.224, 4.835, 15.703], [7.929, 3.869, 6.255], [2.823, 4.328, 9.871], [1.444, 0.318, 10.399], [6.676, 9.743, 7.869], [6.801, 7.912, 6.127], [5.627, 1.62, 7.546], [6.175, 0.134, 5.47], [6.921, 3.873, 19.563], [0.434, 5.36, 6.87], [0.163, 8.031, 6.177], [10.292, 8.529, 9.375], [0.718, 9.352, 10.45], [5.404, 4.718, 12.103], [1.927, 6.313, 17.95], [0.928, 6.899, 7.083], [2.892, 5.455, 8.66], [7.207, 5.324, 6.145], [6.89, 4.449, 11.497], [9.834, 9.52, 14.196], [9.064, 0.413, 14.55], [1.352, 3.697, 10.029], [10.569, 2.426, 18.376], [1.761, -0.043, 21.636], [10.505, 8.062, 23.646], [6.985, 6.368, 20.024], [6.973, 7.588, 18.374], [3.508, 1.373, 22.119], [3.519, 9.032, 19.636], [8.836, 3.499, 17.951], [7.009, 0.003, 23.591], [10.499, 3.804, 19.783], [10.506, 6.622, 22.122], [5.375, 8.977, 17.775], [1.965, 1.116, 17.862], [8.796, 5.032, 19.46], [5.256, 7.736, 21.832], [8.464, 6.329, 17.934], [5.222, 10.156, 19.597], [3.346, 7.319, 15.859], [5.257, 9.21, 23.221], [8.768, 5.208, 21.636], [3.507, 0.004, 23.592], [8.754, 7.734, 21.834], [3.49, 2.396, 18.46], [5.286, 6.43, 18.013], [8.833, 1.074, 18.148], [7.003, 8.062, 23.649], [5.257, 2.488, 21.829], [7.009, 5.252, 23.591], [5.258, 3.959, 23.22], [1.72, 5.092, 19.511], [9.148, 8.61, 15.42], [10.51, 5.253, 23.596], [3.508, 5.254, 23.594], [3.508, 8.064, 23.647], [8.768, -0.044, 21.636], [1.76, 5.206, 21.637], [10.51, 0.002, 23.594], [1.749, 10.124, 19.385], [7.03, 1.061, 16.486], [8.758, 2.485, 21.834], [3.521, 6.387, 19.945], [1.697, 5.293, 14.97], [2.761, 0.767, 13.802], [1.757, 7.735, 21.836], [8.298, 9.118, 17.755], [3.429, 7.598, 18.035], [3.506, 6.624, 22.121], [7.005, 6.623, 22.122], [1.758, 9.209, 23.222], [6.79, 3.981, 15.603], [3.638, 3.852, 19.77], [10.461, 0.136, 16.665], [5.262, -0.04, 21.636], [10.509, 2.812, 23.643], [8.758, 9.208, 23.221], [7.006, 2.814, 23.645], [1.76, 2.485, 21.832], [1.76, 3.958, 23.221], [8.788, 10.106, 19.565], [3.51, 2.813, 23.646], [10.647, 1.122, 19.932], [5.256, 5.079, 19.547], [7.007, 1.375, 22.12], [10.487, 6.267, 19.937], [6.605, 9.209, 15.391], [8.761, 3.958, 23.221], [1.762, 0.359, 15.848], [6.968, 1.115, 19.914], [7.154, 2.301, 18.263], [10.509, 1.372, 22.12], [5.259, 5.209, 21.635], [3.473, 1.101, 20.004], [7.768, 3.955, 12.758], [0.941, 9.506, 14.372], [3.9, 2.034, 13.639], [5.072, 0.99, 18.036], [7.59, 8.204, 14.161], [10.505, 9.114, 19.484], [10.466, 7.683, 17.413], [2.042, 9.082, 17.576], [3.278, 8.775, 13.703], [0.836, 3.765, 14.346], [6.9, 3.432, 10.213], [5.487, 10.309, 16.438], [8.638, -0.03, 16.365], [3.815, 10.226, 15.816], [6.964, 9.02, 19.869], [7.654, 6.408, 14.356], [1.308, 2.325, 15.314], [4.756, 2.317, 15.271], [5.228, 3.466, 17.63], [8.026, 4.634, 14.433], [4.868, 1.795, 12.103], [9.678, 4.217, 14.964]]}, "run_times": ["melt and quench of 2 cells with the learned potential PET-MAD, 64 runs (166 atoms): 2,059 to 6,243 s each on 4 vCPUs (AMD EPYC, Intel Xeon).", "r²SCAN relaxation, 128 runs (166 atoms): 95 to 902 s each on 16 vCPUs (AMD EPYC, Intel Xeon).", "HSE06 single point, 4 runs (166 atoms): 474 to 616 s each on 16 vCPUs (AMD EPYC)."]}